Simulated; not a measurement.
{"formula": "Ba(OH)I", "space_group": "Pnma", "property": "refractive index and optical absorption", "method": {"name": "r²SCAN+rVV10 by independent particles, moved to HSE06's gap, without excitons, local fields, phonons or spin–orbit coupling", "program": "dft", "known_error": "In our tests on 54 crystals with direct gaps over 1.2 eV, it missed the refractive index measured below the gap by 3% on average, while Abbe numbers were about a quarter too high, and absorption near the edge was often only half the measured."}, "notes": ["If p, d or f levels of I form a band edge, spin–orbit coupling mixes them, which can brighten a weak or forbidden transition, though not one that parity forbids, and can shrink the spread between polarisations.", "The remaining notes are on the crystal's structure and ground state.", "The gap in r²SCAN+rVV10 is typically 20 to 30% too narrow, by our tests.", "With spin–orbit coupling a gap in r²SCAN+rVV10 is usually too narrow, so it needn't be nearer the real one than the gap without."], "caution": "Some of these results are doubtful; see the notes after them.", "values": {"refractive_index_at_long_wavelengths": 1.87, "electronic_permittivity": 3.51, "refractive_index_at_589_nm": 1.92, "refractive_index_at_589_nm_by_polarisation": {"along a": 1.91, "along b": 1.94, "along c": 1.9}, "birefringence_at_long_wavelengths": 0.037, "birefringence_at_589_nm": 0.042, "abbe_number": 30, "onset_of_direct_absorption_at_1_per_μm_eV": 5.33, "onset_above_band_gap_eV": 0.06, "onset_of_direct_absorption_at_10_per_μm_eV": 5.69, "direct_absorption_at_589_nm_per_μm": 0, "efficiency_of_an_ideal_solar_cell_0.5_μm_thick_by_direct_absorption_percent": 0.0}, "structure": {"cell": {"a": 7.981, "b": 4.481, "c": 11.002}, "sites": [["Ba", "4c", 0.1884, 0.25, 0.0813], ["O", "4c", 0.3676, 0.25, 0.4646], ["H", "4c", 0.285, 0.25, 0.4005], ["I", "4c", 0.4695, 0.25, 0.8195]], "relaxed_in": "r²SCAN+rVV10", "starting_structure": "a calculated one from the Materials Project"}, "ground_state": {"method": "r²SCAN+rVV10", "program": "dft", "energy_above_hull_meV_per_atom": 0, "magnetic_order": "none"}, "notes_on_the_results": {"notes": ["Every transition is moved up by 0.56 eV, which makes the least direct gap 5.27 eV, as in HSE06. That is also its band gap.", "The transition across r²SCAN+rVV10's least direct gap, at Γ, is forbidden or nearly so: its Kane energy 2|p|²/m is under 0.01 eV. The first transition at that point whose mean Kane energy is 1 eV or more lies 0.03 eV higher.", "Some polarisation reaches 1 per μm at 5.31 eV, and at 5.56 eV all of them do, a spread of 0.25 eV. By axis, it is first reached at 5.33 eV along a, 5.31 eV along b and 5.56 eV along c.", "Up to 12 eV, the mean ε₂, smoothed, has a peak of 7.8 at 7.1 eV.", "Spin–orbit coupling, which is left out, narrows the least direct gap by 0.32 eV, and may move the onsets by as much.", "The onsets share the error of HSE06's gap. In our tests on crystals other than halides to which it gave 4 to 6 eV, HSE06 missed 14 measured band gaps by 0.4 eV on average, nearly always too narrow, and 28 edges of absorption by as much, either way."]}, "run_times": {"this_property": ["HSE06 single point with band energies (16 atoms, 20 k-points, bands at 7 k-points): 40 s on 16 vCPUs (AMD EPYC).", "r²SCAN+rVV10 single point with independent-particle optics, 2 runs (16 atoms, 40 k-points): 38 s (1 k-point for the optics, 61 empty bands) and 12 min (92 empty bands) on 4 vCPUs (AMD EPYC).", "Together these used 61 vCPU-minutes."]}}